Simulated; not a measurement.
{"formula": "CsEu(SO4)2", "space_group": "P-3", "property": "magnetic ordering temperature, exchange couplings and magnons", "method": {"name": "r²SCAN+U (U = 5.4 eV on Eu) linear response, with a classical Monte Carlo", "program": "The DFT code and UppASD 6.0.2", "known_error": "Our tests had too few crystals with such spins to give its error."}, "notes": ["These values belong to the calculated collinear order, which may well not be the real one, and another order would have others.", "The spins are turned slightly, with all the electrons free to relax, and the energy is mapped on E = −Σ J e·e over pairs of unit vectors, so a positive J favours parallel spins.", "The response is on a k-mesh of 144 points, with 132 empty bands and a smearing of 0.05 eV.", "The Curie–Weiss temperature is much rougher than an ordering temperature, and can have the wrong sign where couplings compete.", "With the same couplings, quantum spins S would have mean-field and Curie–Weiss temperatures (S + 1)/S times as large as these classical ones.", "The model leaves out the spins' dipolar energy, which matters where they order at a few kelvin.", "With a U the couplings and magnons may still be too strong. Classical spins order too low, which can hide that in the temperature.", "The remaining notes are on the crystal's structure and ground state.", "r²SCAN puts Eu's filled 4f levels too high, which narrows the gap of a compound of divalent Eu or closes it, and its volume can be 5% too small. It also binds trivalent Eu too weakly, by about 0.6 eV for each Eu atom beyond its usual error, in our test against measurement.", "Beside the open 4f shell of trivalent Ce, Eu or Yb, the gap in r²SCAN usually opens at the 4f levels, and was 4 to 8 times too narrow in our tests on five oxides.", "r²SCAN can choose the wrong magnetic order, or give one to a crystal that really has none."], "caution": "Some of these results are doubtful; see the notes after them.", "structure": {"cell": {"a": 5.382, "c": 8.744}, "sites": [["Cs", "1a", 0, 0, 0], ["Eu", "1b", 0, 0, 0.5], ["S", "2d", "1/3", "2/3", 0.2803], ["O", "2d", "1/3", "2/3", 0.1144], ["O", "6g", 0.1115, 0.3821, 0.3401]], "relaxed_in": "r²SCAN", "starting_structure": "a guess, made by putting other elements into another crystal's structure, and relaxing or resizing it with learned potentials"}, "values": {"curie_temperature_K": null}, "ground_state": {"method": "r²SCAN", "program": "dft", "energy_above_hull_meV_per_atom": 0, "magnetic_order": "ferromagnetic", "kind_of_order_is_decided_in_this_method": false}, "notes_on_the_results": {"notes": ["None of the figures below is given as a value, since its Eu has the moment of the trivalent ion, whose real orbital moment cancels its spin, so that the real crystal may lack the model's spins on Eu.", "In this calculation it is an insulator. Its spins are Eu 6.00 μB, with what they induce around them.", "The chief couplings in meV, each with the first atom's number of such neighbours: Eu–Eu +0.01 (6 at 5.38 Å).", "All of one atom's couplings add up to: Eu +0.08 meV. The model fades them out between 7 and 14 Å, and each sum is of the faded ones, though the chief couplings are given whole.", "In the model this order is stable against every small turn, so no spiral, canting or other order lies lower.", "In a classical Monte Carlo (UppASD) it orders at 0.15 K, against 0.31 K in mean field. In one direction its order has next to no stiffness, since its layers or chains are hardly coupled or since couplings cancel, and a lone layer or chain of such spins never quite orders. So the Monte Carlo's figure is only an estimate: the temperature at which the order spreads across the finite sample that was simulated, or across one of its layers. Whether and where the real crystal orders would depend on its anisotropy and on quantum fluctuations, which are left out. The Curie–Weiss temperature is +0.31 K for these classical spins.", "Magnons, by UppASD's linear spin-wave theory without anisotropy: their band is 0.04 meV wide, and some spins twist almost freely, at least in one direction, so no stiffness is given for the long waves.", "In our tests this response put near neighbours' couplings up to about 4 meV too far in favour of the order that it started from. With couplings as weak as these, that can decide whether the order is stable, and raise its temperature and its magnons' energies and speeds.", "The remaining notes are on the crystal's structure and ground state.", "Its Eu has a moment of about 6 μB, which marks it as trivalent, or nearly so. The real trivalent ion has no moment in its ground state, since its orbital moment, which is left out here, cancels its spin. r²SCAN also puts its one empty majority-spin 4f level at or just above the Fermi level, which closes any real gap or makes it far too narrow.", "The magnetic order is undecided, since the lowest states are too close to rank with confidence."]}, "run_times": {"this_property": ["r²SCAN+U single point (12 atoms, 75 k-points, spin-polarised, light settings): 21 s on 4 vCPUs (Intel Xeon).", "r²SCAN+U single point with exchange couplings (12 atoms, 144 k-points, spin-polarised): 2.1 min on 16 vCPUs (Intel Xeon).", "UppASD, classical Heisenberg Monte Carlo temperature scan with the model's ground state and spin waves (1 spin and 28 couplings per cell, supercells of some thousands of spins): 15 s on 16 vCPUs (Intel Xeon).", "Together these used 40 vCPU-minutes."]}}